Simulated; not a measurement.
{"title": "SiH₃CH₃(g) → SiH₃* + CH₃*, at the two atoms of one dimer (bare Ge and bare Sn) on otherwise H-covered Ge(001)-2×1", "sort": "dissociative adsorption", "process": "epitaxy on Ge from the vapour, or its doping, pretreatment or contamination", "equation": "SiH₃CH₃(g) → SiH₃* + CH₃*", "surface": "H-covered Ge(001)-2×1: rows of dimers, eight to a cell. Each dangling bond bears H, except at the reacting site. The site is the two atoms of one dimer (Ge and Sn), which are bare. What it costs to uncover a site isn't counted. In the equation, * marks a group on the surface.", "molecules": ["methylsilane"], "series": [{"series": "dissociative adsorption, as the site's atoms change (reaction: SiH₃CH₃(g) → SiH₃* + CH₃*; crystal: Ge; face: (001)-2×1; cover of the other sites: H; site: the two atoms of one dimer)", "what_changes": "the site's atoms", "here": "at the two atoms of one dimer (bare Ge and bare Sn)"}, {"series": "dissociative adsorption, as the reaction changes (crystal: Ge; face: (001)-2×1; cover of the other sites: H; at the two atoms of one dimer (bare Ge and bare Sn))", "what_changes": "the reaction", "here": "SiH₃CH₃(g) → SiH₃* + CH₃*"}, {"series": "dissociative adsorption, as the site changes (reaction: SiH₃CH₃(g) → SiH₃* + CH₃*; crystal: Ge; face: (001)-2×1; cover of the other sites: H; site's atoms: Ge and Sn)", "what_changes": "the site", "here": "at the two atoms of one dimer (bare Ge and bare Sn)"}], "method": {"slab": "The slab has 7 atomic layers, and was built at the bulk's r²SCAN+rVV10 lattice constants. Its lowest two layers are held, as is the underside's ending of H. The top's reconstruction and cover were chosen, and weren't tested against others. For this record DFT relaxed all but the 64 held atoms of the slab's 158 (SnGe₁₁₁H₄₆), in a periodic cell of 16.00 by 16.00 Å at 90° (2.56 nm²) that is 27.5 Å high.", "dft": "Plane-wave PAW DFT in our DFT code, with a cutoff of 510 eV (around which the plane waves fade out), the single k-point (0.25, 0.25), Gaussian smearing of 0.02 eV and a dipole correction. Each gas is one molecule in a box, at the same cutoff. Structures were converged on r²SCAN+rVV10's own forces, to 0.03 eV/Å unless a doubt says otherwise, by our optimiser, in which a learned potential only chooses the next point. Each energy is then a single point with a search for lower electronic states, magnetic ones included. The values in HSE06-D3(BJ), rev-vdW-DF2 and RPBE are such single points on r²SCAN+rVV10's structures, and not those methods' own minima or saddles. RPBE has no dispersion term, so can put a state that dispersion binds, as it does a large adsorbed molecule, far too high.", "search": "Paths were searched with the potential PET-MAD (PET-MAD-S 1.6, learned from r²SCAN without spin), with D3(BJ) added. From 2 choices of reacting atoms it relaxed 99 poses with the bonds half made, tried to climb from 15 of them to saddles, and drove the bonds from 26 other starts, and found 21 paths, repeats included. The choices were of these sorts: SiH₃ goes to the Ge atom and CH₃ to the Sn atom; SiH₃ goes to the Sn atom and CH₃ to the Ge atom. 3 of the lowest paths were then tried in DFT. The record gives one that runs downhill from the gas if there is one, and otherwise the lowest, preferring those without side reactions. Each saddle has a negative curvature in DFT, and was followed down on both sides. A lower path, or another reaction altogether, may exist. Any barrier between the gas and the path's start wasn't searched for in DFT.", "clusters": "A value “on a cluster” is the slab's in HSE06-D3(BJ), plus the named method's less HSE06-D3(BJ)'s on CH18Ge8SiSn, which is cut from each structure around the reacting atoms, with H on its 12 cut bonds. A gas is its own cluster. Those runs are our DFT code's, all-electron and scalar-relativistic, with the functionals in x2c-TZVPPall with added diffuse functions, and with no counterpoise correction. Whatever the cluster leaves out, such as most of a molecule's binding by dispersion, stays the hybrid's.", "zero_point_terms": "They are harmonic, from the vibrations of 14 atoms at and around the reacting bonds, with all the others held. Each is for r²SCAN+rVV10's own states, and needn't suit a method whose value is between others.", "warnings": "The optimiser's points go through the program's interface for dynamics, which can warn of a trajectory's energy whenever the search jumps to an unrelated structure. A real change of electronic state at a given structure shows against its single point, and is then listed as a doubt."}, "known_errors": ["This sort of step missed our check against measurements. Against 3 measured activation energies of hydrides' and HCl's sticking on Si(001) and Ge(001), with zero-point terms added and the lowest of our mechanisms for each, r²SCAN+rVV10 was off by 0.33 eV on average (98% of their mean size), and too low in each. On the same structures the error was 0.26 eV (77%) in HSE06-D3(BJ), 0.21 eV (62%) in rev-vdW-DF2, 0.19 eV (57%) in RPBE. An apparent activation energy of sticking is only a rough measure of the saddle's energy from the gas.", "In 94 random steps of this kind, a second search with two to four times the tries found a path more than 0.1 eV lower, or one with no barrier, in 6, where barriers averaged 1.0 eV. Six slower ones hadn't ended, and neither search can find a mechanism that wasn't among its routes.", "On our structures, mostly of non-metals, VASP's single points repeated 133 of r²SCAN+rVV10's barriers to 0.008 eV on average (1% of their mean size), and 159 reaction energies to 0.012 eV (1%). A finer k-mesh moved such values by under 0.01 eV on average (under 1%), and by 0.17 eV at most.", "Energies are electronic ones, extrapolated to no smearing, with no zero-point, thermal or entropy terms and no spin–orbit coupling. They hold for this slab and coverage, and the slab's size wasn't varied for this case."], "reacting_bonds": {"site_and_mechanism": "SiH₃ goes to the Sn atom and CH₃ to the Ge atom", "bonds_to_form": ["Si159–Sn12", "C160–Ge11"], "bonds_to_break": ["Si159–C160"]}, "outcome": "One saddle was found on the path. After that the atoms had to be dragged into the product's bonding, and fell out of it when they were let go, so the path's end is no minimum.", "values": [{"quantity": "barrier, for a part of the step", "definition": "The energy of the saddle less that of the path's start.", "eV": {"r²SCAN+rVV10": 1.43, "HSE06-D3(BJ)": 1.48, "rev-vdW-DF2": 1.43, "RPBE": 1.44, "ωB97M-V on a cluster": 1.53}, "agreement": "The slab's 3 methods with dispersion span 0.05 eV, or 3% of r²SCAN+rVV10's value.", "zero_point_term_to_add_eV": {"r²SCAN+rVV10": 0.0}}, {"quantity": "saddle's energy from the gas, for a part of the step", "definition": "The energy of the saddle less that of the reactants apart. It's negative where the saddle lies below the gas's level.", "eV": {"r²SCAN+rVV10": 0.92, "HSE06-D3(BJ)": 0.85, "rev-vdW-DF2": 1.0, "RPBE": 1.68, "ωB97M-V on a cluster": 0.94}, "agreement": "The slab's 3 methods with dispersion agree on the sign, and span 0.15 eV, or 16% of r²SCAN+rVV10's value. RPBE, without dispersion, has the same sign as r²SCAN+rVV10.", "zero_point_term_to_add_eV": {"r²SCAN+rVV10": 0.02}}, {"quantity": "adsorption energy", "definition": "The energy of the path's start less that of the reactants apart. It's negative where the gas binds, before it reacts. Only places near the reacting sites were searched.", "eV": {"r²SCAN+rVV10": -0.51, "HSE06-D3(BJ)": -0.63, "rev-vdW-DF2": -0.42, "RPBE": 0.24, "ωB97M-V on a cluster": -0.59}, "agreement": "The slab's 3 methods with dispersion agree on the sign, and span 0.21 eV, or 41% of r²SCAN+rVV10's value. RPBE, without dispersion, has the opposite sign to r²SCAN+rVV10.", "zero_point_term_to_add_eV": {"r²SCAN+rVV10": 0.02}}, {"quantity": "reaction energy to the lowest product found", "definition": "The same equation's energy, to the lowest product of a separate search over sites and conformers, which a learned potential proposed and DFT relaxed. No path to that product was calculated. This case's series take this value. Its route or site, before it relaxed: SiH₃ goes to the Sn atom and CH₃ to the Ge atom. In it Ge11 is bonded to C160, Ge23, Ge27 and Sn12; Sn12 is bonded to Si159, Ge24, Ge28 and Ge11; Si159 is bonded to H166, H165, H164 and Sn12; C160 is bonded to H161, H162, H163 and Ge11.", "eV": {"r²SCAN+rVV10": -1.28, "HSE06-D3(BJ)": -1.41, "rev-vdW-DF2": -0.93, "RPBE": -0.54}, "agreement": "The slab's 3 methods with dispersion agree on the sign, and span 0.48 eV, or 37% of r²SCAN+rVV10's value. RPBE, without dispersion, has the same sign as r²SCAN+rVV10."}], "notes": ["Where two minima follow each other on the path, the saddle between them wasn't located. They can differ in conformation or in bonding.", "No rate is given, since the barrier or the vibrations that were calculated don't support one."], "states": {"about": "All of these are r²SCAN+rVV10's, unless a key names another method. An atom's number is its place in the cell, and a bonded neighbour is any atom within about 1.3 times the sum of the covalent radii, which at a saddle can be a mere contact. Energies count from the surface before the step, with any arriving gas far away. An imaginary wavenumber is from DFT's curvature along a direction that the optimiser's model gave, so its size is a lower limit. Stiff vibrations are the harmonic ones above 1300 cm⁻¹, of the atoms around the reacting bonds alone. Bader's charges are left out where their basins were doubtful, and on a slab with covalent bonds between like atoms, where their signs can mislead. Löwdin's are on another scale, and are too positive by the electrons that their orbitals miss, as their mean shows. A slab's gap and edges are those of the whole thin slab at its k-points, surface states and underside included, so they aren't the material's own. Those points omit Γ, so they can overstate even the slab's gap, and serve only to compare states. Where a molecule has no bound empty level, its LUMO is a state of its box. The dipole is the whole cell's, and is positive where its positive end is on top.", "in_order": [{"state": "the surface before the step", "is": "a minimum", "bonded_neighbours_Å": {"Ge11": "Ge23 2.43, Ge27 2.43, Sn12 2.73", "Sn12": "Ge28 2.71, Ge24 2.71, Ge11 2.73"}, "loewdin_charges_e": {"Ge11": 0.16, "Sn12": 0.08, "mean of all atoms": 0.03}, "gap_eV": {"r²SCAN+rVV10": 1.05, "HSE06-D3(BJ)": 1.43}, "band_edges_from_the_vacuum_eV": {"r²SCAN+rVV10": {"highest_filled": -5.06, "lowest_empty": -4.02}, "HSE06-D3(BJ)": {"highest_filled": -5.22, "lowest_empty": -3.79}}, "dipole_e_Å": 0.17}, {"state": "the arriving gas", "is": "a molecule of SiCH₆", "lengths_Å": {"Si159–C160": 1.87}, "stiff_vibrations_per_cm": [1457, 1458, 2216, 2217, 2221, 3039, 3117, 3118], "bonded_neighbours_Å": {"Si159": "H166 1.48, H165 1.48, H164 1.48, C160 1.87", "C160": "H162 1.09, H163 1.09, H161 1.09, Si159 1.87"}, "loewdin_charges_e": {"Si159": 0.74, "C160": -0.77, "mean of all atoms": 0.04}, "homo_lumo_gap_eV": {"r²SCAN+rVV10": 8.06, "HSE06-D3(BJ)": 8.33}}, {"state": "the path's start", "is": "a minimum", "energy_eV": -0.51, "lengths_Å": {"Si159–Sn12": 5.07, "C160–Ge11": 4.1, "Si159–C160": 1.85}, "stiff_vibrations_per_cm": [1435, 1437, 1854, 2232, 2254, 3035, 3111, 3121], "bonded_neighbours_Å": {"Ge11": "H164 1.91, Ge23 2.45, Ge27 2.46, Sn12 2.76", "Sn12": "Ge28 2.70, Ge24 2.70, Ge11 2.76", "Si159": "H166 1.48, H165 1.48, H164 1.54, C160 1.85", "C160": "H161 1.09, H162 1.09, H163 1.09, Si159 1.85"}, "loewdin_charges_e": {"Ge11": 0.14, "Sn12": 0.06, "Si159": 0.82, "C160": -0.75, "mean of all atoms": 0.03}, "gap_eV": {"r²SCAN+rVV10": 1.58, "HSE06-D3(BJ)": 1.97}, "dipole_e_Å": 0.46, "other_bonds_since_the_reactants": "Ge11–H164 formed"}, {"state": "the saddle", "is": "a saddle", "energy_eV": 0.92, "lengths_Å": {"Si159–Sn12": 3.5, "C160–Ge11": 2.26, "Si159–C160": 2.28}, "angles_deg": {"C160–Si159–Sn12": 99, "Si159–C160–Ge11": 67}, "imaginary_wavenumber_per_cm": 270, "stiff_vibrations_per_cm": [1419, 1441, 2144, 2209, 2244, 3024, 3109, 3155], "bonded_neighbours_Å": {"Ge11": "C160 2.26, Ge23 2.48, Ge27 2.48, Si159 2.51, Sn12 2.88", "Sn12": "Ge28 2.69, Ge24 2.72, Ge11 2.88", "Si159": "H165 1.48, H166 1.48, H164 1.49, C160 2.28, Ge11 2.51", "C160": "H161 1.09, H162 1.09, H163 1.09, Ge11 2.26, Si159 2.28"}, "loewdin_charges_e": {"Ge11": 0.07, "Sn12": 0.1, "Si159": 0.65, "C160": -0.61, "mean of all atoms": 0.03}, "gap_eV": {"r²SCAN+rVV10": 1.4, "HSE06-D3(BJ)": 1.81}, "dipole_e_Å": 0.41}, {"state": "intermediate 1", "is": "a minimum", "energy_eV": -0.45, "lengths_Å": {"Si159–Sn12": 3.36, "C160–Ge11": 1.97, "Si159–C160": 3.33}, "other_bonds_since_the_reactants": "Ge11–Si159 and Sn12–H164 formed, and Ge11–Sn12 parted"}, {"state": "the path's end", "is": "no minimum, but the point to which the atoms were dragged", "energy_eV": -0.4, "lengths_Å": {"Si159–Sn12": 3.11, "C160–Ge11": 1.97, "Si159–C160": 3.36}, "other_bonds_since_the_reactants": "Ge11–Si159 and Sn12–H164 formed, and Ge11–Sn12 parted"}]}, "structures": {"about": "Positions in Å of the reacting groups and the atoms that hold them, with the vacuum along +z. The slab is periodic in its plane, so two bonded atoms may be printed a cell apart. The minima and saddles are r²SCAN+rVV10's.", "the path's start": "Ge11 8.98 7.99 15.14; Sn12 11.60 8.00 16.00; Ge23 8.11 5.97 14.05; Ge24 11.91 6.07 14.13; Ge27 8.10 10.03 14.08; Ge28 11.91 9.93 14.14; Si159 6.73 7.89 17.37; C160 6.10 9.62 17.56; H161 6.79 10.22 18.16; H162 5.98 10.11 16.59; H163 5.13 9.62 18.05; H164 8.19 7.97 16.87; H165 6.87 7.17 18.66; H166 6.01 7.06 16.38", "the saddle": "Ge11 8.74 8.02 15.30; Sn12 11.53 8.07 16.02; Ge23 8.07 5.97 14.09; Ge24 11.87 6.09 14.18; Ge27 8.16 10.05 14.00; Ge28 11.92 9.95 14.13; Si159 8.59 6.97 17.58; C160 7.15 8.56 16.82; H161 7.42 9.61 16.93; H162 6.33 8.41 16.13; H163 6.80 8.20 17.80; H164 9.72 6.02 17.33; H165 8.97 7.86 18.70; H166 7.42 6.12 17.88"}, "run_times": ["relaxations with the learned potential PET-MAD and D3(BJ) (158 atoms): 48 s on 8 vCPUs (AMD EPYC).", "r²SCAN+rVV10 relaxation in our DFT code, with the learned potential PET-MAD choosing the steps, 9 runs (158 to 166 atoms): 99 to 653 s each on 16 vCPUs (AMD EPYC, Intel Xeon).", "r²SCAN+rVV10 single point in our DFT code, with a search for lower electronic states, 13 runs (158 to 166 atoms): 179 to 679 s each on 16 vCPUs (AMD EPYC, AMD EPYC 9755, Intel Xeon).", "search for the step's paths with the learned potential PET-MAD and D3(BJ) (166 atoms): 7,520 s on 16 vCPUs (Intel Xeon).", "r²SCAN+rVV10 relaxation of a molecule in our DFT code, with the learned potential PET-MAD choosing the steps (8 atoms): 19 s on 8 vCPUs (AMD EPYC).", "r²SCAN+rVV10 single point of a molecule in our DFT code, with a search for lower electronic states (8 atoms): 18 s on 8 vCPUs (AMD EPYC).", "r²SCAN+rVV10 search for saddles and their ends in our DFT code, with the learned potential PET-MAD choosing the steps (166 atoms): 3,577 s on 16 vCPUs (AMD EPYC).", "rev-vdW-DF2 single point of a molecule in our DFT code, with a search for lower electronic states (8 atoms): 14 s on 8 vCPUs (AMD EPYC).", "RPBE single point of a molecule in our DFT code, with a search for lower electronic states (8 atoms): 9 s on 8 vCPUs (AMD EPYC).", "HSE06-D3(BJ) single point of a molecule in our DFT code, with a search for lower electronic states (8 atoms): 14 s on 8 vCPUs (AMD EPYC).", "rev-vdW-DF2 single point in our DFT code, with a search for lower electronic states, 2 runs (158 to 166 atoms): 490 to 657 s each on 16 vCPUs (Intel Xeon).", "RPBE single point in our DFT code, with a search for lower electronic states, 2 runs (158 to 166 atoms): 321 to 366 s each on 16 vCPUs (Intel Xeon).", "HSE06-D3(BJ) single point in our DFT code, with a search for lower electronic states, 2 runs (158 to 166 atoms): 40 to 46 s each on one H100.", "rev-vdW-DF2 single points on 2 structures in our DFT code, with a search for lower electronic states (166 atoms): 918 s on 16 vCPUs (Intel Xeon).", "RPBE single points on 2 structures in our DFT code, with a search for lower electronic states (166 atoms): 593 s on 16 vCPUs (Intel Xeon).", "HSE06-D3(BJ) single points on 2 structures in our DFT code, with a search for lower electronic states (166 atoms): 96 s on one H100.", "r²SCAN+rVV10 force constants by finite differences in our DFT code (8 atoms): 98 s on 8 vCPUs (AMD EPYC).", "r²SCAN+rVV10 force constants by finite differences in our DFT code, 3 runs (158 to 166 atoms): 1,089 to 3,226 s each on 16 vCPUs (AMD EPYC).", "search for the lowest product with the learned potential PET-MAD and D3(BJ) (166 atoms): 568 s on 16 vCPUs (AMD EPYC).", "ωB97M-V single point in our DFT code, with a search for lower electronic states (166 atoms): 137 s on one H100.", "single points of a molecule or a capped cluster in HSE06-D3(BJ), ωB97M-V, r²SCAN+rVV10, in a triple-zeta basis, in our DFT code, 2 runs (8 to 21 atoms): 5 to 44 s each on 8 vCPUs (AMD EPYC, AMD EPYC 9755).", "single points of a molecule or a capped cluster in HSE06-D3(BJ), ωB97M-V, r²SCAN+rVV10, in a triple-zeta basis, in our DFT code, 2 runs (29 atoms): 34 to 49 s each on 16 vCPUs (AMD EPYC, Intel Xeon)."]}